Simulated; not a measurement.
{"material": "Re₃B on c-BN(001)", "family": "contacts to nitride semiconductors", "design": {"semiconductor": "c-BN", "face": "(001)", "contact": "Re3B"}, "name": "Re₃B on c-BN(001)", "semiconductor": "c-BN", "semiconductor_face": "(001)", "contact": "Re3B", "contact_structure": "relaxed from COD 1511311", "contact_space_group": "Cmcm", "spin": "none, so any magnetic order is left out", "terminating_element": null, "segregated_element": null, "method": "Periodic cells of alternating semiconductor and contact, each with two interfaces and its own orientation of the contact, which takes the strain. The learned potential PET-MAD chose each cell's endings and arrangement. Our DFT code then relaxed all but the semiconductor's middle in r²SCAN (PAW, 480 eV). A barrier joins r²SCAN's Fermi level to the bulk's HSE06 band edges through the electrostatic potential in that middle, with spin–orbit coupling in the valence edge. It and the interface energy are means of the cell's two interfaces. The interface energy is against the bulk semiconductor and the strained contact, whose strain energy is the learned potential's, at the chemical potentials given, which are in the middle of any range that is left free, and against the pure element for any added atoms. That with no reservoir has each cell at the potentials that favour it least, of those that the two crystals allow. A relaxation has settled once its forces are under 0.12 eV/Å and the next step promises under 0.03 eV, or once they are under 0.35 eV/Å and two steps have gained under 0.03 eV.", "check_against_measurements": {"summary": "This method failed its comparison with measurements on such contacts. Against published electron barriers of 13 contacts on GaN and AlN, it was 1.16 eV off (root mean square), though studies of n-type and p-type layers differ by more than that among themselves. Within one study, the difference between two contacts was 1.00 eV off, which is worse than the 0.42 eV of predicting none. AlGaN₂, BN, most compounds and interface energies are unchecked. That comparison came before the search was made to favour stoichiometric faces, and a rerun of most of its cases was still worse than predicting none. The calculated gaps of GaN and AlN are 3.15 and 5.61 eV, against a measured 3.43 (Liu et al., MRS Proceedings) and 6.02 (Physical Review B 82, 075208, 2010). So these values are this method's, and aren't known to be a real contact's.", "properties": {}}, "notes": ["with one cell, the barrier is that of the arrangement found, and another search could give a different one", "every interface is clean and at 0 K; the search lets the outer 3 to 4 Å of each crystal mix, which for a reactive metal can take up most or all of the contact, as that may be only 11 Å thick", "the search is short and can miss the lowest arrangement, and the barriers have no image lowering or band bending", "the k-mesh is shifted to leave out the zone's centre, so states at a band's very edge aren't sampled; a negative barrier means that the Fermi level lies in the band, and its size is rough", "VASP supplied the band edges' small steps from the k-mesh to the true extrema, and the spin–orbit shift", "in choosing the cells, any more or less N than a stoichiometric face has was priced at whichever end of the semiconductor's range of chemical potentials favours it least"], "electron_barrier_eV": 3.23, "hole_barrier_eV": 2.55, "hse06_band_gap_eV": 5.78, "interface_energy_J_per_m2": 4.65, "interface_energy_with_no_reservoir_J_per_m2": 4.7, "values_are": "means over the cells", "cells_without_a_result": 0, "barrier_standard_error_eV": 0.3, "barrier_standard_error_is": "from the difference between a cell's two interfaces", "chemical_potentials_against_the_elements_eV": {"B": -0.45, "N": -2.19, "Re": -0.15}, "cells": [{"contact_face": "(021)", "contact_strains_percent": [6.1, -1.8], "area_angstrom2": 52.2, "formula": "B92N76Re46", "electron_barrier_eV": 3.23, "hole_barrier_eV": 2.55, "interface_energy_J_per_m2": 4.65, "rough_electron_barriers_at_the_semiconductors_upper_and_lower_faces_from_the_field_in_its_middle_eV": [2.93, 3.53], "k_mesh": [6, 4, 1], "largest_force_eV_per_angstrom": 0.277, "relaxation_settled": true, "thickest_mixed_layer_angstrom": 0.0, "contact_atoms": 62, "contact_atoms_over_3.6_angstrom_from_the_semiconductors": 38, "structure_from_the_learned_potential": {"lattice_angstrom": [[2.555, 5.11, 0.0], [-7.665, 5.11, 0.0], [-2.821, 3.334, 32.518]], "species": ["Re", "Re", "Re", "Re", "B", "B", "Re", "Re", "Re", "Re", "B", "Re", "Re", "Re", "Re", "B", "B", "B", "B", "B", "N", "N", "N", "N", "N", "N", "N", "N", "B", "B", "B", "B", "B", "B", "B", "B", "N", "N", "N", "N", "N", "N", "N", "N", "B", "B", "B", "B", "B", "B", "B", "B", "N", "N", "N", "N", "N", "N", "N", "N", "B", "B", "B", "B", "B", "B", "B", "B", "N", "N", "N", "N", "N", "N", "N", "N", "B", "B", "B", "B", "B", "B", "B", "B", "N", "N", "N", "N", "N", "N", "N", "N", "B", "B", "B", "B", "B", "B", "B", "B", "N", "N", "N", "N", "N", "N", "N", "N", "B", "B", "B", "B", "B", "B", "B", "B", "N", "N", "N", "N", "N", "N", "N", "N", "B", "B", "B", "B", "B", "B", "B", "B", "N", "N", "N", "N", "N", "N", "N", "N", "B", "B", "B", "B", "B", "B", "B", "B", "N", "N", "N", "N", "N", "N", "N", "N", "B", "B", "B", "B", "B", "B", "B", "B", "N", "N", "N", "N", "Re", "Re", "B", "B", "Re", "Re", "Re", "Re", "Re", "Re", "Re", "Re", "B", "B", "Re", "Re", "Re", "Re", "B", "B", "Re", "Re", "Re", "Re", "Re", "Re", "Re", "Re", "B", "B", "Re", "Re", "Re", "Re", "B", "B", "Re", "Re", "Re", "Re", "Re", "Re", "Re", "Re", "B", "B"], "cartesian_positions_angstrom": [[2.134, 4.525, -12.969], [0.936, 2.018, -12.92], [-1.278, 6.132, -12.271], [-2.633, 3.621, -12.221], [-6.18, 5.328, -11.672], [-5.01, 7.757, -11.654], [-2.83, 8.417, -11.3], [-1.049, 1.415, -11.254], [-3.914, 5.9, -11.217], [-0.116, 4.01, -10.899], [-2.789, 2.204, -10.599], [-5.137, 9.429, -10.454], [-6.328, 6.825, -10.053], [-1.678, 6.192, -9.662], [-3.732, 3.804, -9.626], [-1.193, 1.342, -9.036], [-3.551, 8.878, -9.004], [-3.81, 6.365, -8.98], [0.984, 3.893, -8.949], [-1.056, 3.849, -8.932], [-6.344, 5.084, -8.237], [1.272, 5.189, -8.159], [-1.278, 2.546, -8.142], [-3.827, 7.658, -8.143], [1.247, 2.66, -8.117], [-1.32, 7.589, -8.08], [-3.823, 5.17, -8.058], [-1.265, 5.025, -8.025], [-7.621, 5.124, -7.278], [-5.115, 7.705, -7.25], [-5.109, 5.139, -7.247], [-2.594, 2.526, -7.229], [0.016, 2.545, -7.206], [-2.555, 7.647, -7.192], [-2.562, 5.082, -7.168], [0.002, 5.139, -7.168], [-5.106, 8.966, -6.344], [-5.135, 6.414, -6.335], [0.016, 1.275, -6.337], [-5.125, 3.842, -6.322], [-2.578, 3.806, -6.3], [0.01, 3.83, -6.308], [-2.557, 6.379, -6.285], [0.006, 6.393, -6.291], [-6.387, 6.387, -5.418], [-3.84, 8.958, -5.426], [-3.848, 6.392, -5.41], [1.288, 3.841, -5.418], [-3.848, 3.826, -5.412], [-1.265, 1.274, -5.411], [-1.281, 3.822, -5.412], [-1.279, 6.385, -5.393], [-6.386, 7.666, -4.521], [-3.844, 7.676, -4.524], [-3.844, 5.106, -4.514], [1.286, 5.111, -4.511], [-1.267, 2.55, -4.514], [-6.386, 5.114, -4.51], [-1.274, 5.103, -4.515], [-3.846, 2.554, -4.507], [-5.111, 7.667, -3.613], [0.004, 0.002, -3.607], [-2.552, 5.109, -3.616], [-2.568, 7.665, -3.611], [-5.112, 5.112, -3.608], [0.003, 2.554, -3.61], [0.001, 5.109, -3.611], [-2.554, 2.554, -3.614], [-5.11, 8.942, -2.71], [0.0, 1.278, -2.71], [-2.555, 6.387, -2.71], [-5.11, 3.832, -2.71], [-5.11, 6.387, -2.71], [0.0, 3.832, -2.71], [0.0, 6.387, -2.71], [-2.555, 3.832, -2.71], [-3.832, 6.387, -1.807], [-3.832, 8.942, -1.807], [-1.278, 3.832, -1.807], [-1.278, 6.387, -1.807], [-3.832, 3.832, -1.807], [-6.387, 6.387, -1.807], [1.278, 3.832, -1.807], [-1.278, 1.278, -1.807], [-3.832, 7.665, -0.903], [-6.387, 5.11, -0.903], [-1.278, 5.11, -0.903], [-1.278, 7.665, -0.903], [-3.832, 5.11, -0.903], [-6.387, 7.665, -0.903], [1.278, 5.11, -0.903], [-1.278, 2.555, -0.903], [-2.555, 5.11, 0.0], [-2.555, 7.665, 0.0], [0.0, 2.555, 0.0], [0.0, 5.11, 0.0], [-2.555, 2.555, 0.0], [-5.11, 5.11, 0.0], [-5.11, 7.665, 0.0], [0.0, 0.0, 0.0], [-2.555, 6.387, 0.903], [-5.11, 3.832, 0.903], [0.0, 3.832, 0.903], [0.0, 6.387, 0.903], [-2.555, 3.832, 0.903], [-5.11, 6.387, 0.903], [-5.11, 8.942, 0.903], [0.0, 1.278, 0.903], [-1.278, 3.832, 1.807], [-1.278, 6.387, 1.807], [-6.387, 6.387, 1.807], [1.278, 3.832, 1.807], [-1.278, 1.278, 1.807], [-3.832, 3.832, 1.807], [-3.832, 6.387, 1.807], [-3.832, 8.942, 1.807], [-1.278, 5.11, 2.71], [-1.278, 7.665, 2.71], [-6.387, 7.665, 2.71], [1.278, 5.11, 2.71], [-1.278, 2.555, 2.71], [-3.832, 5.11, 2.71], [-3.832, 7.665, 2.71], [-6.387, 5.11, 2.71], [0.006, 2.554, 3.609], [-0.001, 5.109, 3.612], [-5.11, 5.106, 3.6], [-5.114, 7.673, 3.608], [-0.007, 0.001, 3.607], [-2.551, 2.559, 3.599], [-2.545, 5.104, 3.603], [-2.558, 7.675, 3.6], [-5.106, 6.386, 4.499], [-5.115, 3.836, 4.501], [-2.547, 6.388, 4.5], [-2.544, 3.822, 4.51], [0.009, 6.394, 4.515], [-0.004, 1.273, 4.525], [-5.129, 8.958, 4.523], [0.016, 3.826, 4.532], [-3.822, 6.38, 5.37], [-6.37, 6.383, 5.385], [-1.282, 6.424, 5.387], [-3.847, 8.961, 5.385], [-1.28, 1.294, 5.406], [-3.836, 3.831, 5.389], [-1.26, 3.814, 5.412], [1.28, 3.823, 5.451], [-3.85, 7.693, 6.248], [-3.818, 5.087, 6.277], [-1.262, 5.101, 6.29], [-6.376, 5.131, 6.31], [-3.843, 2.587, 6.324], [-1.267, 2.515, 6.332], [-6.356, 7.632, 6.346], [1.273, 5.099, 6.404], [-0.042, 5.379, 7.068], [-5.069, 7.487, 7.154], [-5.072, 5.164, 7.167], [-2.601, 7.665, 7.178], [-2.538, 5.102, 7.211], [0.029, 2.318, 7.224], [-2.57, 2.577, 7.266], [0.055, 0.267, 7.28], [-2.731, 6.388, 7.975], [-2.413, 3.844, 8.108], [-0.142, 6.38, 8.123], [0.0, 3.127, 8.479], [-6.014, 4.034, 8.874], [-4.545, 6.504, 8.965], [-1.25, 3.636, 9.068], [0.612, 5.928, 9.337], [0.26, 1.167, 9.425], [1.656, 3.837, 9.529], [-1.885, 6.864, 9.778], [-3.328, 4.232, 9.976], [-0.547, 4.791, 10.947], [-1.824, 2.184, 11.035], [-5.542, 5.37, 11.109], [-4.208, 7.968, 11.149], [-3.266, 5.924, 11.299], [-4.574, 3.333, 11.406], [0.746, 2.535, 11.877], [2.033, 5.095, 11.884], [-2.78, 4.13, 12.635], [-1.498, 6.67, 12.63], [-5.216, 8.419, 13.191], [-6.485, 5.859, 13.189], [-5.523, 3.822, 13.469], [-4.25, 6.384, 13.438], [-0.127, 4.475, 13.633], [-1.399, 1.93, 13.64], [-5.124, 9.958, 14.767], [-6.398, 7.399, 14.764], [-2.307, 5.502, 14.947], [-3.577, 2.946, 14.96], [-0.065, 6.03, 15.2], [-1.355, 3.491, 15.214], [-5.041, 5.201, 15.788], [-3.753, 7.746, 15.794], [0.368, 4.249, 16.479], [-0.915, 1.707, 16.49], [-4.57, 3.398, 17.048], [-3.298, 5.95, 17.027], [-2.339, 3.944, 17.294], [-1.088, 6.476, 17.255], [-4.651, 9.719, 17.484], [-5.934, 7.174, 17.482], [-4.548, 4.988, 18.577], [-3.27, 7.511, 18.618], [0.844, 5.614, 18.808], [-0.422, 3.072, 18.864], [0.511, 1.058, 19.063], [1.774, 3.636, 19.085]]}, "structure_relaxed_in_r2scan": {"lattice_angstrom": [[2.555, 5.11, 0.0], [-7.665, 5.11, 0.0], [-2.744, 3.293, 32.511]], "species": ["Re", "Re", "Re", "Re", "B", "B", "Re", "Re", "Re", "Re", "B", "Re", "Re", "Re", "Re", "B", "B", "B", "B", "B", "N", "N", "N", "N", "N", "N", "N", "N", "B", "B", "B", "B", "B", "B", "B", "B", "N", "N", "N", "N", "N", "N", "N", "N", "B", "B", "B", "B", "B", "B", "B", "B", "N", "N", "N", "N", "N", "N", "N", "N", "B", "B", "B", "B", "B", "B", "B", "B", "N", "N", "N", "N", "N", "N", "N", "N", "B", "B", "B", "B", "B", "B", "B", "B", "N", "N", "N", "N", "N", "N", "N", "N", "B", "B", "B", "B", "B", "B", "B", "B", "N", "N", "N", "N", "N", "N", "N", "N", "B", "B", "B", "B", "B", "B", "B", "B", "N", "N", "N", "N", "N", "N", "N", "N", "B", "B", "B", "B", "B", "B", "B", "B", "N", "N", "N", "N", "N", "N", "N", "N", "B", "B", "B", "B", "B", "B", "B", "B", "N", "N", "N", "N", "N", "N", "N", "N", "B", "B", "B", "B", "B", "B", "B", "B", "N", "N", "N", "N", "Re", "Re", "B", "B", "Re", "Re", "Re", "Re", "Re", "Re", "Re", "Re", "B", "B", "Re", "Re", "Re", "Re", "B", "B", "Re", "Re", "Re", "Re", "Re", "Re", "Re", "Re", "B", "B", "Re", "Re", "Re", "Re", "B", "B", "Re", "Re", "Re", "Re", "Re", "Re", "Re", "Re", "B", "B"], "cartesian_positions_angstrom": [[2.069, 4.575, -12.964], [0.874, 2.077, -12.893], [-1.236, 6.203, -12.294], [-2.622, 3.684, -12.242], [-6.162, 5.39, -11.718], [-5.004, 7.81, -11.707], [-2.798, 8.504, -11.304], [-1.062, 1.429, -11.291], [-3.832, 5.96, -11.209], [-0.117, 4.056, -10.94], [-2.786, 2.245, -10.622], [-5.138, 9.493, -10.432], [-6.23, 6.866, -10.082], [-1.667, 6.192, -9.681], [-3.71, 3.822, -9.639], [-1.229, 1.318, -9.053], [-3.607, 8.897, -9.005], [-3.822, 6.372, -8.969], [1.028, 3.856, -8.953], [-1.047, 3.85, -8.947], [-6.343, 5.078, -8.216], [1.273, 5.174, -8.157], [-1.278, 2.539, -8.158], [-3.826, 7.667, -8.136], [1.246, 2.636, -8.123], [-1.317, 7.606, -8.088], [-3.815, 5.172, -8.056], [-1.267, 5.018, -8.047], [-7.623, 5.121, -7.278], [-5.123, 7.693, -7.253], [-5.104, 5.126, -7.247], [-2.583, 2.528, -7.237], [0.011, 2.529, -7.222], [-2.552, 7.648, -7.204], [-2.555, 5.091, -7.18], [-0.004, 5.132, -7.187], [-5.107, 8.961, -6.343], [-5.122, 6.403, -6.336], [0.011, 1.27, -6.332], [-5.122, 3.834, -6.318], [-2.565, 3.808, -6.308], [0.007, 3.826, -6.316], [-2.554, 6.378, -6.289], [0.006, 6.386, -6.304], [-6.38, 6.39, -5.427], [-3.836, 8.948, -5.426], [-3.841, 6.386, -5.418], [1.285, 3.837, -5.423], [-3.844, 3.823, -5.418], [-1.27, 1.272, -5.415], [-1.276, 3.821, -5.415], [-1.282, 6.382, -5.401], [-6.383, 7.667, -4.521], [-3.839, 7.666, -4.517], [-3.84, 5.104, -4.516], [1.282, 5.109, -4.513], [-1.273, 2.55, -4.51], [-6.388, 5.113, -4.517], [-1.281, 5.1, -4.508], [-3.839, 2.55, -4.508], [-5.11, 7.666, -3.615], [0.003, 0.001, -3.614], [-2.562, 5.11, -3.612], [-2.561, 7.665, -3.612], [-5.112, 5.11, -3.615], [0.006, 2.555, -3.615], [-0.0, 5.108, -3.613], [-2.56, 2.554, -3.612], [-5.11, 8.942, -2.71], [0.0, 1.278, -2.71], [-2.555, 6.387, -2.71], [-5.11, 3.832, -2.71], [-5.11, 6.387, -2.71], [0.0, 3.832, -2.71], [0.0, 6.387, -2.71], [-2.555, 3.832, -2.71], [-3.832, 6.387, -1.807], [-3.832, 8.942, -1.807], [-1.278, 3.832, -1.807], [-1.278, 6.387, -1.807], [-3.832, 3.832, -1.807], [-6.387, 6.387, -1.807], [1.278, 3.832, -1.807], [-1.278, 1.278, -1.807], [-3.832, 7.665, -0.903], [-6.387, 5.11, -0.903], [-1.278, 5.11, -0.903], [-1.278, 7.665, -0.903], [-3.832, 5.11, -0.903], [-6.387, 7.665, -0.903], [1.278, 5.11, -0.903], [-1.278, 2.555, -0.903], [-2.555, 5.11, 0.0], [-2.555, 7.665, 0.0], [0.0, 2.555, 0.0], [0.0, 5.11, 0.0], [-2.555, 2.555, 0.0], [-5.11, 5.11, 0.0], [-5.11, 7.665, 0.0], [0.0, 0.0, 0.0], [-2.555, 6.387, 0.903], [-5.11, 3.832, 0.903], [0.0, 3.832, 0.903], [0.0, 6.387, 0.903], [-2.555, 3.832, 0.903], [-5.11, 6.387, 0.903], [-5.11, 8.942, 0.903], [0.0, 1.278, 0.903], [-1.278, 3.832, 1.807], [-1.278, 6.387, 1.807], [-6.387, 6.387, 1.807], [1.278, 3.832, 1.807], [-1.278, 1.278, 1.807], [-3.832, 3.832, 1.807], [-3.832, 6.387, 1.807], [-3.832, 8.942, 1.807], [-1.278, 5.11, 2.71], [-1.278, 7.665, 2.71], [-6.387, 7.665, 2.71], [1.278, 5.11, 2.71], [-1.278, 2.555, 2.71], [-3.832, 5.11, 2.71], [-3.832, 7.665, 2.71], [-6.387, 5.11, 2.71], [0.003, 2.558, 3.612], [0.001, 5.115, 3.615], [-5.11, 5.108, 3.604], [-5.113, 7.671, 3.61], [-0.005, 0.0, 3.61], [-2.552, 2.554, 3.609], [-2.551, 5.1, 3.613], [-2.557, 7.669, 3.606], [-5.113, 6.386, 4.498], [-5.114, 3.834, 4.502], [-2.555, 6.385, 4.508], [-2.546, 3.818, 4.52], [-0.001, 6.391, 4.526], [0.0, 1.278, 4.516], [-5.126, 8.955, 4.52], [0.01, 3.834, 4.527], [-3.836, 6.382, 5.394], [-6.375, 6.392, 5.402], [-1.295, 6.417, 5.411], [-3.846, 8.955, 5.397], [-1.272, 1.286, 5.415], [-3.839, 3.823, 5.414], [-1.261, 3.818, 5.422], [1.278, 3.831, 5.454], [-3.854, 7.685, 6.255], [-3.835, 5.083, 6.298], [-1.273, 5.098, 6.309], [-6.383, 5.133, 6.307], [-3.852, 2.575, 6.338], [-1.272, 2.52, 6.333], [-6.37, 7.652, 6.352], [1.274, 5.103, 6.407], [-0.044, 5.355, 7.084], [-5.075, 7.575, 7.189], [-5.097, 5.113, 7.176], [-2.629, 7.672, 7.224], [-2.56, 5.088, 7.236], [0.017, 2.403, 7.205], [-2.582, 2.569, 7.28], [0.06, 0.147, 7.321], [-2.731, 6.372, 7.999], [-2.442, 3.832, 8.123], [-0.124, 6.366, 8.119], [-0.009, 3.175, 8.451], [-6.038, 4.085, 8.881], [-4.542, 6.555, 8.984], [-1.267, 3.638, 9.059], [0.578, 5.947, 9.358], [0.268, 1.238, 9.459], [1.653, 3.848, 9.519], [-1.878, 6.89, 9.782], [-3.355, 4.258, 9.996], [-0.566, 4.769, 10.994], [-1.839, 2.219, 11.065], [-5.544, 5.422, 11.1], [-4.226, 8.002, 11.139], [-3.279, 5.941, 11.337], [-4.582, 3.376, 11.43], [0.745, 2.596, 11.891], [2.051, 5.14, 11.893], [-2.729, 4.16, 12.656], [-1.455, 6.68, 12.614], [-5.16, 8.439, 13.178], [-6.431, 5.885, 13.176], [-5.472, 3.843, 13.479], [-4.196, 6.411, 13.454], [-0.077, 4.503, 13.672], [-1.353, 1.964, 13.682], [-5.085, 9.988, 14.739], [-6.35, 7.419, 14.75], [-2.279, 5.536, 14.937], [-3.545, 2.971, 14.946], [-0.049, 6.071, 15.236], [-1.341, 3.539, 15.251], [-5.014, 5.23, 15.774], [-3.728, 7.781, 15.779], [0.447, 4.271, 16.476], [-0.836, 1.727, 16.484], [-4.501, 3.424, 17.016], [-3.238, 5.982, 16.991], [-2.282, 3.973, 17.306], [-1.017, 6.505, 17.266], [-4.561, 9.754, 17.505], [-5.853, 7.192, 17.517], [-4.5, 5.015, 18.528], [-3.222, 7.544, 18.554], [0.888, 5.646, 18.783], [-0.383, 3.113, 18.821], [0.544, 1.109, 19.076], [1.842, 3.674, 19.086]]}}], "run_times": ["structure search with the learned potential PET-MAD (214 atoms): 1,649 s on 16 vCPUs (AMD EPYC).", "r²SCAN relaxation in our DFT code (214 atoms): 339 s on 16 vCPUs (AMD EPYC).", "r²SCAN single point in our DFT code (214 atoms): 1,129 s on 16 vCPUs (AMD EPYC)."]}